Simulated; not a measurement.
{"material": "amorphous SiO₂/largely crystalline HfO₂ with an oxide layer of 50% Al and 50% Bi", "family": "dipole layers between amorphous silica and largely crystalline hafnia", "design": {"dopant": "Bi", "codopant": "Al", "share": 50}, "added_cations_1e14_per_cm2": {"Al": 3.63, "Bi": 3.63}, "method": "Learned potentials made this structure. NEP89 quenched the two films, and PET-MAD relaxed them, and then, with every mass set to 25 u, melted the middle of the stack at 5000 K, held it at 3200 K for 4.5 ps, cooled it to 1400 K in 9 ps and then to 100 K, and relaxed it. r²SCAN at 500 eV (PAW, Γ point, dipole correction) then relaxed it for up to 12 steps, towards 0.12 eV/Å. Atoms tagged 0 stayed where the potentials put them, and those tagged 2 moved as one body. The undoped stacks' and crystalline oxides' values were calculated beforehand in the DFT code, with the same PAW files. A threshold shift is the vacuum step of a blank, which is the same stack with a layer of HfO₂, less this stack's.", "check_against_measurements": "This method missed its check: for six elements, differences between mean shifts were 0.32 V off, where 0.25 was allowed and predicting no change gives 0.44. That supports a large change's direction, and not its size. The other quantities are unchecked. Measured with Al alone, in other stacks: +40 mV for each 10¹⁴/cm² (Suarez-Segovia et al., IEEE Electron Device Letters), and +0.12 V for 0.56 nm of its oxide (Zheng et al., IEEE Transactions on Electron Devices, 2022). No measured shift was compared for Bi.", "limits": "There is no silicon channel, gate metal or fixed charge, and the layer was put at the interface by hand. The potentials have no explicit long-range electrostatics. PET-MAD's energies favour large dipoles more than r²SCAN's do, so it probably exaggerates differences between layers. The slab's free faces can set its gap. The melt's height is fixed by an assumed volume for each oxide, which the added thickness mostly repeats.", "note": "This is one small glass. Its step scatters from glass to glass by 0.6 to 1.2 V, depending on the layer, so only the mean of many is a prediction. A state's shares are as the DFT code divides it among the atoms, and another division would give other shares.", "zero_of_the_shifts": "The blank only adds HfO₂ to HfO₂, which should shift nothing, yet its vacuum step lies 0.26 ± 0.05 V from that of the stack with no layer, for an unknown cause. So the zero of these shifts is unsure by about that much, and those from the blank were mostly more negative than the measured ones.", "threshold_shift_of_all_cells_V": {"mean": -0.333, "standard_error": 0.073, "cells": 126, "mean_from_the_stack_with_no_layer": -0.07}, "r2SCAN": {"vacuum_step_hafnia_less_silica_eV": -2.129, "slab_gap_eV": 3.956, "highest_filled_state_shares": {"O": 0.95, "Si": 0.04, "Hf": 0.0, "Al": 0.0, "Bi": 0.01}, "lowest_empty_state_shares": {"O": 0.47, "Si": 0.0, "Hf": 0.08, "Al": 0.01, "Bi": 0.44}, "threshold_shift_V": 0.304, "largest_force_left_eV_per_angstrom": 0.052, "dopants": {"Al": {"effective_coordination_number": 4.28, "oxygen_bond_angstrom": 1.81, "share_of_its_oxygens_on_Si": 0.35, "share_of_its_oxygens_on_Hf": 0.59}, "Bi": {"effective_coordination_number": 3.97, "oxygen_bond_angstrom": 2.236, "share_of_its_oxygens_on_Si": 0.23, "share_of_its_oxygens_on_Hf": 0.69}}, "Si_O_Si_bridges": 44, "oxygens_on_one_Si": 8, "O_O_bonds": 0}, "structure_from_the_learned_potentials": {"cell_angstrom": [10.5, 10.5, 29.0], "elements": "O Si O O O O O O Si Si O O O Si O O O Si O O Si O O O Si Si O Si Si Si Si O O O O O O Si Si O Si O Si O O O O O Si Si O O O Si O O O Si O O Si O Si O O Si Si O O O O O Hf O O O Hf O O O O O O O O O Hf O Hf O O O O O O O Hf O O O O O Hf O Hf O O O Hf O Hf Hf Hf O O O Hf O Hf Hf O O O Hf Hf O Hf O Hf O O Hf O O O Hf O Hf Hf Hf O Hf O O O O O Al Al Al O O O O Bi Bi O Bi Bi O O O O Al", "tags": "11000011000111110101000110110001100010001001010111000100100101010110100021211122221122221212212211122111121222221212111121122122212211111212211111111111111111111111", "positions_angstrom": [[1.48, 4.75, 10.735], [0.699, 1.277, 9.318], [7.84, 9.416, 5.686], [8.157, 5.403, 7.475], [1.144, 0.239, 5.932], [3.814, 4.537, 5.673], [7.41, 8.625, 10.046], [7.005, 0.832, 9.56], [5.002, 1.686, 6.208], [2.759, 5.348, 6.635], [5.724, 2.92, 5.462], [7.183, 2.71, 12.397], [5.438, 9.585, 10.785], [3.923, 0.979, 13.836], [6.088, 7.128, 11.98], [3.665, 6.303, 11.34], [7.448, 3.324, 8.983], [10.494, 4.064, 10.753], [1.737, 1.59, 8.054], [2.894, 1.771, 14.801], [8.158, 5.497, 5.847], [0.932, 2.723, 5.734], [3.029, 6.828, 6.054], [9.429, 4.888, 9.819], [0.16, 8.143, 11.54], [9.995, 9.21, 8.738], [9.889, 8.664, 10.237], [2.105, 6.048, 11.493], [6.322, 9.556, 6.252], [4.019, 7.942, 6.67], [8.679, 4.283, 8.525], [5.582, 5.631, 9.874], [1.423, 7.37, 10.893], [1.177, 5.092, 6.534], [6.14, 9.698, 7.869], [0.122, 8.522, 5.689], [1.757, 5.926, 13.065], [4.744, 5.787, 8.532], [5.435, 4.437, 5.916], [9.903, 0.354, 8.787], [5.202, 5.891, 11.423], [5.652, 0.36, 5.591], [0.051, 3.935, 6.312], [5.366, 4.549, 12.278], [9.838, 3.474, 7.707], [5.364, 2.678, 10.389], [8.956, 8.503, 7.725], [1.566, 0.478, 10.46], [1.572, 0.288, 12.086], [6.284, 2.216, 9.123], [4.578, 7.365, 8.106], [5.369, 8.294, 5.838], [9.338, 4.465, 5.358], [6.606, 8.613, 11.506], [8.583, 6.984, 5.447], [2.973, 9.179, 6.579], [0.124, 2.576, 10.12], [1.333, 9.26, 6.536], [5.412, 1.902, 7.753], [4.671, 2.072, 12.891], [9.041, 8.372, 6.103], [7.46, 9.189, 12.761], [1.845, 1.586, 6.435], [10.193, 6.203, 14.961], [5.596, 4.886, 7.479], [5.653, 2.956, 11.984], [6.451, 9.82, 9.454], [3.397, 1.702, 6.025], [9.877, 7.162, 12.592], [3.217, 5.222, 8.218], [0.969, 8.95, 8.093], [6.674, 5.241, 5.218], [6.419, 7.739, 23.356], [10.084, 8.951, 15.113], [10.375, 6.0, 23.729], [9.146, 7.736, 18.117], [7.678, 9.362, 18.152], [9.335, 2.488, 19.994], [2.317, 9.496, 23.776], [5.122, 9.488, 23.726], [2.636, 4.241, 21.952], [10.416, 4.252, 21.766], [3.976, 9.505, 20.042], [6.664, 4.547, 17.869], [2.318, 5.991, 23.77], [7.892, 0.742, 21.965], [6.418, 0.74, 23.352], [7.564, 9.493, 23.782], [0.12, 4.119, 19.627], [10.422, 0.743, 21.769], [1.774, 9.232, 16.559], [10.368, 2.504, 23.72], [2.641, 0.741, 21.961], [7.489, 9.418, 15.954], [5.172, 7.733, 21.767], [7.894, 7.746, 21.971], [2.705, 9.7, 18.329], [0.852, 3.938, 14.566], [6.454, 2.445, 19.464], [5.165, 4.238, 21.76], [2.312, 2.496, 23.771], [3.667, 1.018, 18.29], [5.326, 0.794, 19.547], [9.223, 9.507, 20.121], [2.734, 5.825, 18.306], [10.424, 7.757, 21.776], [8.823, 3.858, 15.613], [7.888, 4.247, 21.959], [3.756, 5.99, 22.243], [7.559, 2.493, 23.771], [9.006, 5.996, 22.255], [1.168, 4.245, 23.349], [0.172, 4.689, 16.285], [5.171, 0.735, 21.765], [1.198, 0.733, 18.01], [5.121, 5.984, 23.721], [5.199, 7.733, 19.624], [3.632, 7.734, 18.168], [10.404, 7.756, 19.719], [7.842, 6.06, 18.57], [5.117, 2.491, 23.718], [9.2, 5.998, 20.16], [0.096, 1.527, 15.425], [1.174, 7.746, 23.359], [1.168, 0.745, 23.354], [6.47, 5.974, 20.002], [3.757, 9.492, 22.248], [7.564, 5.989, 23.78], [9.001, 2.496, 22.246], [9.397, 4.646, 18.005], [10.374, 9.504, 23.74], [3.752, 2.492, 22.241], [4.023, 2.532, 20.185], [1.177, 6.077, 19.518], [1.651, 6.24, 16.607], [0.086, 10.444, 16.466], [1.233, 9.256, 19.576], [6.414, 4.24, 23.348], [10.449, 0.778, 19.632], [9.01, 9.496, 22.26], [2.642, 7.744, 21.964], [5.396, 4.169, 19.623], [7.163, 1.763, 15.443], [6.469, 9.504, 19.76], [3.028, 0.042, 12.801], [6.562, 7.596, 18.038], [3.961, 5.995, 20.06], [6.302, 0.257, 15.806], [1.311, 2.254, 14.341], [0.114, 5.395, 13.398], [3.84, 4.088, 18.262], [0.89, 1.568, 12.794], [4.942, 0.108, 14.748], [9.934, 4.21, 12.283], [1.438, 7.706, 14.976], [8.598, 2.408, 13.903], [1.394, 3.952, 17.887], [7.843, 2.787, 17.347], [8.284, 8.009, 14.372], [0.708, 9.423, 12.403], [6.23, 0.347, 17.62], [1.352, 2.457, 19.876], [9.193, 0.309, 17.905], [2.793, 2.593, 18.781]]}, "structure_after_r2SCAN": {"cell_angstrom": [10.5, 10.5, 29.0], "elements": "O Si O O O O O O Si Si O O O Si O O O Si O O Si O O O Si Si O Si Si Si Si O O O O O O Si Si O Si O Si O O O O O Si Si O O O Si O O O Si O O Si O Si O O Si Si O O O O O Hf O O O Hf O O O O O O O O O Hf O Hf O O O O O O O Hf O O O O O Hf O Hf O O O Hf O Hf Hf Hf O O O Hf O Hf Hf O O O Hf Hf O Hf O Hf O O Hf O O O Hf O Hf Hf Hf O Hf O O O O O Al Al Al O O O O Bi Bi O Bi Bi O O O O Al", "tags": "11000011000111110101000110110001100010001001010111000100100101010110100021211122221122221212212211122111121222221212111121122122212211111212211111111111111111111111", "positions_angstrom": [[1.459, 4.646, 10.75], [0.694, 1.256, 9.288], [7.84, 9.416, 5.686], [8.157, 5.403, 7.475], [1.144, 0.239, 5.932], [3.814, 4.537, 5.673], [7.349, 8.637, 10.078], [6.956, 0.842, 9.596], [5.002, 1.686, 6.208], [2.759, 5.348, 6.635], [5.724, 2.92, 5.462], [7.128, 2.666, 12.235], [5.332, 9.582, 10.731], [3.808, 0.963, 13.727], [5.989, 7.143, 11.999], [3.592, 6.238, 11.423], [7.448, 3.324, 8.983], [10.458, 4.001, 10.716], [1.737, 1.59, 8.054], [2.79, 1.797, 14.664], [8.158, 5.497, 5.847], [0.932, 2.723, 5.734], [3.029, 6.828, 6.054], [9.441, 4.896, 9.802], [0.102, 8.062, 11.482], [9.995, 9.21, 8.738], [9.837, 8.649, 10.217], [2.03, 5.972, 11.492], [6.322, 9.556, 6.252], [4.019, 7.942, 6.67], [8.679, 4.283, 8.525], [5.533, 5.641, 9.9], [1.355, 7.272, 10.836], [1.177, 5.092, 6.534], [6.14, 9.698, 7.869], [0.122, 8.522, 5.689], [1.587, 5.864, 13.046], [4.744, 5.787, 8.532], [5.435, 4.437, 5.916], [9.903, 0.354, 8.787], [5.141, 5.873, 11.444], [5.652, 0.36, 5.591], [0.051, 3.935, 6.312], [5.355, 4.533, 12.291], [9.838, 3.474, 7.707], [5.284, 2.722, 10.324], [8.956, 8.503, 7.725], [1.529, 0.409, 10.408], [1.488, 0.212, 12.019], [6.265, 2.23, 9.114], [4.578, 7.365, 8.106], [5.369, 8.294, 5.838], [9.338, 4.465, 5.358], [6.475, 8.627, 11.487], [8.583, 6.984, 5.447], [2.973, 9.179, 6.579], [0.09, 2.53, 10.086], [1.333, 9.26, 6.536], [5.412, 1.902, 7.753], [4.634, 2.038, 12.828], [9.041, 8.372, 6.103], [7.282, 9.231, 12.764], [1.845, 1.586, 6.435], [9.855, 6.096, 14.815], [5.596, 4.886, 7.479], [5.588, 2.947, 11.917], [6.405, 9.831, 9.451], [3.397, 1.702, 6.025], [9.775, 7.076, 12.484], [3.217, 5.222, 8.218], [0.969, 8.95, 8.093], [6.674, 5.241, 5.218], [5.927, 7.601, 23.14], [9.761, 8.893, 14.957], [9.883, 5.863, 23.514], [8.75, 7.571, 17.902], [7.331, 9.231, 18.052], [8.886, 2.355, 19.767], [1.825, 9.359, 23.561], [4.63, 9.35, 23.51], [2.144, 4.103, 21.737], [9.924, 4.114, 21.55], [3.522, 9.372, 19.863], [6.248, 4.394, 17.646], [1.826, 5.853, 23.555], [7.4, 0.604, 21.749], [5.926, 0.602, 23.137], [7.072, 9.355, 23.567], [-0.321, 3.986, 19.437], [9.93, 0.606, 21.554], [1.456, 9.175, 16.372], [9.876, 2.366, 23.504], [2.149, 0.604, 21.746], [7.174, 9.222, 15.859], [4.68, 7.596, 21.552], [7.402, 7.608, 21.756], [2.324, 9.573, 18.167], [0.661, 3.87, 14.467], [6.025, 2.332, 19.344], [4.673, 4.1, 21.544], [1.82, 2.358, 23.556], [3.319, 0.869, 18.061], [4.923, 0.681, 19.358], [8.734, 9.359, 19.888], [2.327, 5.683, 18.132], [9.932, 7.62, 21.561], [8.545, 3.672, 15.392], [7.396, 4.11, 21.744], [3.264, 5.853, 22.027], [7.067, 2.355, 23.555], [8.514, 5.858, 22.04], [0.676, 4.107, 23.134], [-0.177, 4.568, 16.112], [4.679, 0.597, 21.549], [0.877, 0.678, 17.879], [4.629, 5.846, 23.506], [4.778, 7.602, 19.422], [3.232, 7.602, 17.986], [9.976, 7.594, 19.506], [7.395, 5.918, 18.358], [4.625, 2.354, 23.503], [8.73, 5.864, 19.952], [-0.027, 1.474, 15.32], [0.682, 7.608, 23.144], [0.676, 0.607, 23.138], [6.011, 5.83, 19.784], [3.265, 9.354, 22.032], [7.072, 5.852, 23.565], [8.509, 2.359, 22.03], [8.991, 4.528, 17.796], [9.882, 9.366, 23.525], [3.26, 2.354, 22.026], [3.55, 2.392, 19.963], [0.733, 5.932, 19.322], [1.261, 6.159, 16.469], [-0.204, 10.374, 16.299], [0.763, 9.124, 19.326], [5.922, 4.103, 23.132], [10.037, 0.664, 19.436], [8.518, 9.359, 22.044], [2.15, 7.606, 21.749], [4.947, 4.022, 19.412], [7.008, 1.55, 15.23], [6.01, 9.372, 19.59], [2.954, 0.021, 12.69], [6.165, 7.493, 17.874], [3.504, 5.855, 19.867], [6.083, 0.114, 15.67], [1.185, 2.212, 14.241], [-0.098, 5.36, 13.266], [3.419, 3.946, 18.039], [0.768, 1.47, 12.722], [4.729, 0.0, 14.633], [9.814, 4.1, 12.209], [1.121, 7.622, 14.826], [8.475, 2.2, 13.718], [0.993, 3.797, 17.717], [7.49, 2.664, 17.129], [7.986, 7.909, 14.286], [0.674, 9.32, 12.366], [5.966, 0.278, 17.47], [0.908, 2.345, 19.718], [8.866, 0.194, 17.704], [2.326, 2.422, 18.541]]}, "run_times": ["melt and quench of 2 cells with the learned potential PET-MAD, 64 runs (164 atoms): 3,528 to 5,524 s each on 4 vCPUs (AMD EPYC).", "r²SCAN relaxation, 128 runs (164 atoms): 132 to 892 s each on 16 vCPUs (AMD EPYC, Intel Xeon).", "HSE06 single point, 4 runs (164 atoms): 434 to 742 s each on 16 vCPUs (AMD EPYC, Intel Xeon)."]}